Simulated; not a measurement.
{"title": "Dissociative adsorption, on bare rutile TiO₂(110): MoO₂Cl₂ dissociates at its bond to Cl", "sort": "dissociative adsorption", "process": "Steps of this sort occur in chemical vapour and atomic layer deposition. These molecules and this surface are one of many combinations that were calculated for comparison, and need not be a working process.", "equation": "MoO₂Cl₂ → MoO₂Cl* + Cl*", "notation": "A star marks what is bound to the surface.", "surface": "bare rutile TiO₂(110)", "molecules": ["MoO₂Cl₂, dichlorodioxomolybdenum"], "series": [{"series": "on several surfaces: MoO₂Cl₂ dissociates at its bond to Cl", "what_changes": "the surface", "here": "bare rutile TiO₂(110)"}], "method": {"slab": "The slab was cut from the bulk crystal, with 3 trilayers, of which the lowest is held. Its back has split water, which stands in for the crystal below. The cell has r²SCAN+rVV10's own lattice constants. Binding on this face swings with the number of layers. On the bare slab, split water is bound about 0.1 eV (8%) more strongly than the mean for six and seven layers, and NH₃ within 2% of it. The slab's highest filled level lies in its lower half, about 0.3 eV inside the upper half's gap. For this record DFT relaxed all but the 54 held atoms of the slab's 126 (Ti₃₆H₁₂O₇₈), in a periodic cell of 10.97 by 10.97 Å at 72° (1.15 nm²) that is 30 Å high.", "dft": "Plane-wave PAW DFT in our DFT code, with a cutoff of 540 eV (around which the plane waves fade out), a 2×2 mesh of k-points shifted from Γ by 0.5 and 0.5 of a step, Gaussian smearing of 0.01 eV and a dipole correction. Each gas is one molecule in a box, at the same cutoff. Structures were converged on r²SCAN+rVV10's own forces, to 0.03 eV/Å unless a doubt says otherwise, by our optimiser, in which a learned potential only chooses the next point. Each energy is then a single point with a search for lower electronic states, magnetic ones included. The values in HSE06-D3(BJ), rev-vdW-DF2, RPBE and ωB97M-V are such single points on r²SCAN+rVV10's structures, and not those methods' own minima or saddles. RPBE has no dispersion term, so can put a state that dispersion binds, as it does a large adsorbed molecule, far too high.", "search": "Paths were searched with the potential PET-MAD (PET-MAD-S 1.6, learned from r²SCAN without spin), with D3(BJ) added. From 4 choices of reacting atoms it relaxed 245 poses with the bonds half made, tried to climb from 28 of them to saddles, and drove the bonds from 20 other starts, and found 21 paths, repeats included. The choices were of these sorts: with the molecule's Mo brought to an O atom bonded to two Ti, and its Cl to a Ti atom bonded to five O; with the molecule's Mo brought to an O atom bonded to three Ti, and its Cl to a Ti atom bonded to five O, across the bond between those. A second learned potential made 127 further searches for saddles and relaxed 200 poses of the adsorbed gas. One of the lowest paths was then tried in DFT. A lower path, or another reaction altogether, may exist. Any barrier between the gas and the path's start wasn't searched for in DFT.", "zero_point_terms": "They are harmonic, from the vibrations of 14 atoms at and around the reacting bonds, with all the others held. Each is for r²SCAN+rVV10's own states, and needn't suit a method whose value is between others."}, "known_errors": ["This sort of step missed our check against measurements. Against 2 measured activation energies of water's and methanol's sticking on Si(001), with zero-point terms added, r²SCAN+rVV10 was off by 0.45 eV on average (123% of their mean size), and too low in each. On the same structures the error was 0.27 eV (74%) in HSE06-D3(BJ), 0.33 eV (92%) in rev-vdW-DF2, 0.15 eV (40%) in RPBE. An apparent activation energy of sticking is only a rough measure of the saddle's energy from the gas. No precursor was checked.", "In 97 random steps of this kind, searched with one potential, a second search with twice the tries found a path more than 0.1 eV lower, or one with no barrier, in 16, where barriers averaged 0.9 eV. Three slower ones hadn't ended, and neither search can find a mechanism that wasn't among its routes.", "On our structures, mostly of non-metals, VASP's single points repeated 133 of r²SCAN+rVV10's barriers to 0.008 eV on average (1% of their mean size), and 159 reaction energies to 0.012 eV (1%). A finer k-mesh moved such values by under 0.01 eV on average (under 1%), and by 0.17 eV at most.", "Energies are electronic ones, extrapolated to no smearing, with no zero-point, thermal or entropy terms and no spin–orbit coupling. They hold for this slab and coverage, and the slab's size wasn't varied for this case."], "reacting_bonds": {"site_and_mechanism": "with the molecule's Mo brought to an O atom bonded to two Ti, and its Cl to a Ti atom bonded to five O", "bonds_to_form": ["Mo127–O121", "Cl130–Ti100"], "bonds_to_break": ["Mo127–Cl130"]}, "outcome": "No barrier was found along this path. DFT followed it downhill to the reacted state. It starts 0.28 eV below the reactants apart, with the gas's nearest atom 3.4 Å from one of the surface's. The gas can also stay whole, as the adsorbed complex, and the barrier from that is unknown.", "values": [{"quantity": "barrier from the path's start to its end", "definition": "No saddle was found, in r²SCAN+rVV10. The other methods didn't test that.", "eV": {"r²SCAN+rVV10": 0.0}}, {"quantity": "adsorption energy", "definition": "The energy of the adsorbed complex less that of the reactants apart. It's negative where the gas binds, before it reacts. Only places near the reacting sites were searched.", "eV": {"r²SCAN+rVV10": -1.5, "HSE06-D3(BJ)": -1.69, "rev-vdW-DF2": -1.21, "RPBE": 0.02, "ωB97M-V": -1.38}, "agreement": "The slab's 4 methods with dispersion agree on the sign, and span 0.48 eV, or 32% of r²SCAN+rVV10's value.", "zero_point_term_to_add_eV": {"r²SCAN+rVV10": 0.04}}, {"quantity": "reaction energy", "definition": "The energy of the path's end less that of the reactants apart. It's negative where the step releases energy. The product is the minimum in which this path ends, and may not be the lowest.", "eV": {"r²SCAN+rVV10": -1.98, "HSE06-D3(BJ)": -2.26, "rev-vdW-DF2": -1.65, "RPBE": -0.34, "ωB97M-V": -2.0}, "agreement": "The slab's 4 methods with dispersion agree on the sign, and span 0.61 eV, or 31% of r²SCAN+rVV10's value. RPBE, without dispersion, has the same sign as r²SCAN+rVV10.", "zero_point_term_to_add_eV": {"r²SCAN+rVV10": 0.03}}, {"quantity": "reaction energy to the lowest product found", "definition": "The same equation's energy, to the lowest product of a separate search over sites and conformers, which a learned potential proposed and DFT relaxed. No path to that product was calculated. This case's series take this value. Its route or site, before it relaxed: with the molecule's Mo brought to an O atom bonded to two Ti, and its Cl to a Ti atom bonded to five O. In it Ti100 is bonded to O111, O120, O112, O115, Cl130 and O88; O121 is bonded to Mo127, Ti108 and Ti103; Mo127 is bonded to O129, O128, O121, O122, O109 and Cl131; Cl130 is bonded to Ti100. It's the lower of the two in r²SCAN+rVV10, but in RPBE the product of the plain reaction energy lies lower.", "eV": {"r²SCAN+rVV10": -2.53, "HSE06-D3(BJ)": -2.64, "rev-vdW-DF2": -2.09, "RPBE": -0.18, "ωB97M-V": -2.49}, "agreement": "The slab's 4 methods with dispersion agree on the sign, and span 0.55 eV, or 22% of r²SCAN+rVV10's value. RPBE, without dispersion, has the same sign as r²SCAN+rVV10."}], "states": {"about": "All of these are r²SCAN+rVV10's, unless a key names another method. An atom's number is its place in the cell, and a bonded neighbour is any atom within about 1.3 times the sum of the covalent radii, which at a saddle can be a mere contact. Energies count from the surface before the step, with any arriving gas far away. A slab's gap and edges are those of the whole thin slab at its k-points, surface states and underside included, so they aren't the material's own. Those points omit Γ, so they can overstate even the slab's gap, and serve only to compare states. Where a molecule has no bound empty level, its LUMO is a state of its box. The dipole is the whole cell's, and is positive where its positive end is on top.", "in_order": [{"state": "the surface before the step", "is": "a minimum", "bonded_neighbours_Å": {"Ti100": "O88 1.80, O112 1.94, O115 1.94, O111 1.94, O120 1.94", "O121": "Ti108 1.82, Ti103 1.82"}, "bader_charges_e": {"Ti100": 2.33, "O121": -1.04}, "gap_eV": {"r²SCAN+rVV10": 2.38, "HSE06-D3(BJ)": 3.51}, "band_edges_from_the_vacuum_eV": {"r²SCAN+rVV10": {"highest_filled": -7.6, "lowest_empty": -5.22}, "HSE06-D3(BJ)": {"highest_filled": -8.33, "lowest_empty": -4.82}}, "dipole_e_Å": -0.52}, {"state": "the arriving gas", "is": "a molecule of MoO₂Cl₂", "lengths_Å": {"Mo127–Cl130": 2.25}, "bonded_neighbours_Å": {"Mo127": "O128 1.68, O129 1.68, Cl131 2.25, Cl130 2.25", "Cl130": "Mo127 2.25"}, "bader_charges_e": {"Mo127": 2.46, "Cl130": -0.48}, "homo_lumo_gap_eV": {"r²SCAN+rVV10": 4.18, "HSE06-D3(BJ)": 5.28}}, {"state": "the adsorbed complex", "is": "a minimum off the path, the lowest that was found with the gas whole, which may lie at another site", "energy_eV": -1.5, "lengths_Å": {"Mo127–Cl130": 2.28, "O128–Ti99": 1.82, "Mo127–O123": 1.91}, "bonded_neighbours_Å": {"Ti99": "O128 1.82, O119 1.95, O120 1.96, O110 1.98, O111 1.98, O87 2.21", "O123": "Mo127 1.91, Ti105 2.03, Ti104 2.08", "Mo127": "O129 1.66, O128 1.89, O123 1.91, Cl130 2.28, Cl131 2.32", "O128": "Ti99 1.82, Mo127 1.89", "Cl130": "Mo127 2.28"}, "bader_charges_e": {"Ti99": 2.36, "O123": -1.16, "Mo127": 2.61, "O128": -1.02, "Cl130": -0.46, "sum over the atoms from the gas": -0.04}, "gap_eV": {"r²SCAN+rVV10": 2.14, "HSE06-D3(BJ)": 3.13}, "dipole_e_Å": -0.82, "other_bonds_since_the_reactants": "Ti99–O128 and O123–Mo127 formed, and O87–Ti99 lengthened by over a fifth"}, {"state": "the path's start", "is": "no minimum, but the point from which DFT's free relaxation began, as the potential's search placed it", "energy_eV": -0.28, "lengths_Å": {"Mo127–O121": 3.77, "Cl130–Ti100": 4.11, "Mo127–Cl130": 2.26}}, {"state": "the path's end", "is": "a minimum", "energy_eV": -1.98, "lengths_Å": {"Mo127–O121": 1.81, "Cl130–Ti100": 2.22, "Mo127–Cl130": 4.52}, "bonded_neighbours_Å": {"Ti100": "O115 1.94, O120 1.94, O112 1.96, O111 1.96, O88 2.29, Cl130 2.22", "O121": "Mo127 1.81, Ti103 2.18, Ti108 2.18", "Mo127": "O128 1.67, O129 1.75, O121 1.81, Cl131 2.24", "Cl130": "Ti100 2.22"}, "bader_charges_e": {"Ti100": 2.31, "O121": -1.12, "Mo127": 2.6, "Cl130": -0.53, "sum over the atoms from the gas": -0.09}, "gap_eV": {"r²SCAN+rVV10": 2.39, "HSE06-D3(BJ)": 3.55}, "dipole_e_Å": -0.64, "other_bonds_since_the_reactants": "Ti97–O129 formed, and Ti108–O121 lengthened by over a fifth, and O88–Ti100 parted"}]}, "structures": {"about": "Positions in Å of the reacting groups and the atoms that hold them, with the vacuum along +z. The slab is periodic in its plane, so two bonded atoms may be printed a cell apart. The minima and saddles are r²SCAN+rVV10's.", "the path's start": "O88 7.16 5.22 12.85; Ti97 10.99 -0.02 14.64; Ti100 7.17 5.21 14.65; Ti103 10.27 3.46 15.02; Ti108 7.89 1.72 15.03; O111 5.25 5.32 14.97; O112 7.63 7.06 14.97; O115 9.08 5.10 14.96; O120 6.69 3.35 14.96; O121 9.08 2.60 16.09; Mo127 8.79 2.84 19.84; O128 10.43 3.15 19.73; O129 8.55 1.29 19.24; Cl130 7.61 4.36 18.65; Cl131 8.18 2.89 22.00", "the path's end": "O88 7.16 5.22 12.84; Ti97 11.02 -0.04 14.79; Ti100 7.17 5.21 15.13; Ti103 10.39 3.58 14.78; Ti108 7.75 1.65 14.76; O111 5.23 5.32 14.93; O112 7.64 7.09 14.93; O115 9.10 5.08 14.90; O120 6.71 3.33 14.90; O121 9.15 2.50 16.21; Mo127 9.82 1.49 17.56; O128 10.80 2.45 18.52; O129 10.83 0.25 16.86; Cl130 7.19 5.16 17.35; Cl131 8.25 0.56 18.86"}, "run_times": ["search for the step's paths with the learned potential PET-MAD and D3(BJ) (131 atoms): 5,897 s on 16 vCPUs (AMD EPYC).", "first guesses at the step's saddles with the learned potential PET-MAD and D3(BJ) (131 atoms): 552 s on 16 vCPUs (AMD EPYC).", "searches for saddles and their ends with a learned potential, and not DFT, 3 runs (131 atoms): 11 to 115 s each on one shared H100.", "turning groups about their bonds, with no energies: 2 s on 4 vCPUs (Intel Xeon).", "relaxations with a learned potential, and not DFT, 2 runs (131 atoms): 30 to 48 s each on one shared H100.", "checks of the proposed structures with the learned potential PET-MAD and D3(BJ), 2 runs (131 atoms): 18 to 409 s each on 8 vCPUs (AMD EPYC, Intel Xeon).", "r²SCAN+rVV10 relaxation in our DFT code, with the learned potential PET-MAD choosing the steps, 6 runs (126 to 131 atoms): 69 to 199 s each on 16 vCPUs (AMD EPYC).", "r²SCAN+rVV10 single point in our DFT code, with a search for lower electronic states, 8 runs (126 to 131 atoms): 227 to 415 s each on 16 vCPUs (AMD EPYC).", "r²SCAN+rVV10 relaxation of a molecule in our DFT code, with the learned potential PET-MAD choosing the steps (5 atoms): 17 s on 8 vCPUs (AMD EPYC).", "r²SCAN+rVV10 single point of a molecule in our DFT code, with a search for lower electronic states (5 atoms): 25 s on 8 vCPUs (AMD EPYC).", "r²SCAN+rVV10 search for saddles and their ends in our DFT code, with the learned potential PET-MAD choosing the steps (131 atoms): 554 s on 16 vCPUs (AMD EPYC).", "search for the lowest product with the learned potential PET-MAD and D3(BJ) (131 atoms): 339 s on 16 vCPUs (AMD EPYC).", "rev-vdW-DF2 single point in our DFT code, with a search for lower electronic states, 2 runs (126 to 131 atoms): 121 to 180 s each on 16 vCPUs (AMD EPYC).", "RPBE single point in our DFT code, with a search for lower electronic states, 2 runs (126 to 131 atoms): 100 to 221 s each on 16 vCPUs (AMD EPYC, Intel Xeon).", "HSE06-D3(BJ) single point in our DFT code, with a search for lower electronic states, 2 runs (126 to 131 atoms): 31 to 33 s each on one H200.", "ωB97M-V single point in our DFT code, with a search for lower electronic states, 2 runs (126 to 131 atoms): 73 to 91 s each on one H200.", "rev-vdW-DF2 single point of a molecule in our DFT code, with a search for lower electronic states (5 atoms): 18 s on 8 vCPUs (AMD EPYC).", "RPBE single point of a molecule in our DFT code, with a search for lower electronic states (5 atoms): 9 s on 8 vCPUs (AMD EPYC).", "HSE06-D3(BJ) single point of a molecule in our DFT code, with a search for lower electronic states (5 atoms): 19 s on 8 vCPUs (AMD EPYC).", "ωB97M-V single point of a molecule in our DFT code, with a search for lower electronic states (5 atoms): 39 s on 8 vCPUs (AMD EPYC).", "rev-vdW-DF2 single points on 2 structures in our DFT code, with a search for lower electronic states (131 atoms): 516 s on 16 vCPUs (Intel Xeon).", "RPBE single points on 2 structures in our DFT code, with a search for lower electronic states (131 atoms): 310 s on 16 vCPUs (AMD EPYC).", "HSE06-D3(BJ) single points on 2 structures in our DFT code, with a search for lower electronic states (131 atoms): 66 s on one H200.", "ωB97M-V single points on 2 structures in our DFT code, with a search for lower electronic states (131 atoms): 203 s on one H200.", "r²SCAN+rVV10 force constants by finite differences in our DFT code, 3 runs (126 to 131 atoms): 766 to 2,191 s each on 16 vCPUs (AMD EPYC).", "r²SCAN+rVV10 force constants by finite differences in our DFT code (5 atoms): 70 s on 8 vCPUs (AMD EPYC)."]}